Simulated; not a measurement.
{"formula": "ZnS", "space_group": "P6_3mc", "property": "Bader charges", "method": {"name": "r²SCAN, with Bader's analysis of the density", "program": "our DFT code", "known_error": "In our tests on over 100 crystals, our DFT code's and VASP's mean charges of an element differed by 0.01 e in the median, and by about 0.3 e at most, in perchlorates, where our DFT code's match a calculation with all the electrons."}, "notes": ["A Bader charge is not an oxidation state: in a salt it's usually smaller, and in an alloy it also counts how the atoms share the space.", "Our own script averages the atoms' charges, and gives any maximum of the density on a bond between two like atoms of a non-metal or metalloid to those atoms.", "The remaining notes are on the crystal's structure and ground state.", "The gap in r²SCAN is typically 20 to 30% too narrow, by our tests."], "values": {"mean_charges_e": {"Zn": 0.97, "S": -0.97}, "mean_basin_volumes_Å3": {"Zn": 13.1, "S": 26.0}}, "structure": {"cell": {"a": 3.811, "c": 31.137}, "sites": [["Zn", "2a", 0, 0, 0], ["Zn", "2a", 0, 0, 0.2002], ["Zn", "2b", "1/3", "2/3", 0.1001], ["Zn", "2b", "1/3", "2/3", 0.4001], ["Zn", "2b", "1/3", "2/3", 0.8001], ["S", "2a", 0, 0, 0.0749], ["S", "2a", 0, 0, 0.2751], ["S", "2b", "1/3", "2/3", 0.1752], ["S", "2b", "1/3", "2/3", 0.475], ["S", "2b", "1/3", "2/3", 0.8751]], "relaxed_in": "r²SCAN", "starting_structure": "a measured one from the Crystallography Open Database"}, "ground_state": {"method": "r²SCAN", "program": "our DFT code", "energy_above_hull_meV_per_atom": 0, "magnetic_order": "none"}, "run_times": {"this_property": ["Our DFT code, r²SCAN single point with Bader charges (20 atoms, 200 k-points): 47 s on 4 vCPUs (AMD EPYC)."]}}